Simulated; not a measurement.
{"formula": "CsNi(CN)2Cl", "space_group": "I4/mmm", "property": "relaxed structure and formation energy", "method": {"name": "r²SCAN", "program": "dft", "known_error": "On compounds other than oxides and halides in our tests, it missed measured formation enthalpies by 0.06 eV per atom and volumes by 1.6% on average. Its competing phases and elements may have used any of our builds. Put on one zero, their energies agreed within 0.13 meV per atom in nine of ten, but about one magnetic run in fifty ended in another state."}, "notes": ["A learned potential took the relaxation's first steps, and DFT finished it. No distortion of lower symmetry was looked for, except any that an order of spins or orbitals brings, so the crystal may be unstable against one.", "The hull is built from a list of measured and predicted phases of these elements, in the same method. Most of those were relaxed by a learned potential and then loosely by DFT, which in a few left the potential's cell as it was.", "In our tests the cohesive energies of 22 transition metals missed by 0.4 eV per atom on average, and a compound carries its elements' errors in proportion.", "A label such as Ni1 counts that element's sites, in the structure's order.", "Our list of phases has no other structure of this formula, so none was compared.", "Its gap is called direct or indirect in the zone of the magnetic cell, which is twice as large as the crystal's primitive cell and folds its bands.", "r²SCAN can choose the wrong magnetic order, or give one to a crystal that really has none."], "caution": "Some of these results are doubtful; see the notes after them.", "values": {"formation_energy_eV_per_atom": -0.498, "energy_above_hull_meV_per_atom": 149, "cohesive_energy_eV_per_atom": 4.99, "band_gap_eV": 2.13, "gap_is_direct": false, "least_direct_gap_eV": 2.25, "density_g_per_cm3": 3.32, "volume_Å3_per_atom": 19.91, "magnetic_order": "antiferromagnetic", "kind_of_order_is_decided_in_this_method": true, "net_moment_μB_per_formula_unit": 0.0, "dimensions_of_bonding": 3, "is_polar": false, "nearest_neighbours_Å": {"C–N": 1.16, "Ni–C": 1.83, "Ni–N": 2.02, "Ni–Cl": 2.47, "Cs–Cl": 3.56}, "neighbours": {"Cs": "4 Cl at 3.56 Å, 8 N at 3.77 Å and 8 C at 3.80 Å", "Ni1": "4 C at 1.83 Å and 2 Cl at 3.07 Å [NiC₄ square]", "Ni2": "4 N at 2.02 Å and 2 Cl at 2.47 Å [NiN₄Cl₂ octahedron]", "C": "1 N at 1.16 Å, 1 Ni at 1.83 Å (N–C–Ni 180°) and 4 Cs at 3.80 Å", "N": "1 C at 1.16 Å, 1 Ni at 2.02 Å (C–N–Ni 180°) and 4 Cs at 3.77 Å", "Cl": "2 Ni at 2.47 and 3.07 Å (180° apart) and 4 Cs at 3.56 Å"}, "lowest_mixture_of_other_formulas": [{"formula": "N2", "space_group": "Pa-3", "share_of_atoms": 0.286, "formation_energy_eV_per_atom": -0.016, "structure_is_from": "the Materials Project"}, {"formula": "CsCl", "space_group": "Pm-3m", "share_of_atoms": 0.286, "formation_energy_eV_per_atom": -2.248, "structure_is_from": "the Materials Project"}, {"formula": "C", "share_of_atoms": 0.286}, {"formula": "Ni", "share_of_atoms": 0.143}], "energy_above_that_mixture_meV_per_atom": 149}, "structure": {"cell": {"a": 7.095, "c": 11.077}, "sites": [["Cs", "4d", 0, 0.5, 0.25], ["Ni", "2a", 0, 0, 0], ["Ni", "2b", 0, 0, 0.5], ["C", "8h", 0.1825, 0.1825, 0], ["N", "8h", 0.2983, 0.2983, 0], ["Cl", "4e", 0, 0, 0.2771]], "relaxed_in": "r²SCAN", "before_relaxation": {"source": "a calculated one from the Open Quantum Materials Database", "space_group": "I4/mmm", "cell": {"a": 7.098, "c": 10.996}, "sites": [["Cs", "4d", 0, 0.5, 0.25], ["Ni", "2a", 0, 0, 0], ["Ni", "2b", 0, 0, 0.5], ["C", "8h", 0.1824, 0.1824, 0], ["N", "8h", 0.2992, 0.2992, 0], ["Cl", "4e", 0, 0, 0.2764]]}}, "notes_on_the_results": {"notes": ["Through its 2 Cl, Ni1 shares corners with 2 Ni (Ni–Cl–Ni 180°). Through its 4 N and 2 Cl, Ni2 shares corners with 2 Ni (Ni–Cl–Ni 180°). That count leaves out Cs and C.", "The formation energy is relative to bcc Cs, ferromagnetic fcc Ni, graphite, N₂ molecules and Cl₂ molecules.", "Without a U, the gap in r²SCAN of a compound with moments on an open d shell can be several times too narrow."]}, "run_times": {"relaxation_and_ground_state": ["r²SCAN single point, 7 runs: from 7 s (14 atoms, 32 k-points, light settings) to 20 s (14 atoms, 128 k-points, spin-polarised) on 4 vCPUs (AMD EPYC), summing to 94 s.", "r²SCAN single point, 2 runs (28 atoms, spin-polarised): 15 s (32 k-points, light settings) and 23 s (64 k-points) on 16 vCPUs (AMD EPYC).", "r²SCAN relaxation (14 atoms, 32 k-points, spin-polarised, 5 steps): 20 s on 4 vCPUs (AMD EPYC).", "r²SCAN single point with band energies, 3 runs (28 atoms, 64 k-points, spin-polarised): from 20 s (bands at 26 k-points) to 44 s (bands at 54 k-points) on 16 vCPUs (AMD EPYC), summing to 1.7 min.", "Together these used 45 vCPU-minutes."]}}